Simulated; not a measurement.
{"formula": "BaNpMoO6", "space_group": "C2", "property": "Bader charges", "method": {"name": "r²SCAN+U (U = 1 eV on Np and 2.7 eV on Mo), with Bader's analysis of the density", "program": "our DFT code", "known_error": "In our tests on over 100 crystals, our DFT code's and VASP's mean charges of an element differed by 0.01 e in the median, and by about 0.3 e at most, in perchlorates, where our DFT code's match a calculation with all the electrons."}, "notes": ["A Bader charge is not an oxidation state: in a salt it's usually smaller, and in an alloy it also counts how the atoms share the space.", "Our own script averages the atoms' charges, and gives any maximum of the density on a bond between two like atoms of a non-metal or metalloid to those atoms.", "The values leave out spin–orbit coupling.", "The remaining notes are on the crystal's structure and ground state.", "The ground state's moments on neptunium are the spins alone, without the orbital moments that spin–orbit coupling brings. The real moments on neptunium, and their order, may be quite different, or they may vanish.", "The gap in r²SCAN+U may be too narrow, but a U on Mo or W can also open a gap in a crystal that is really a metal.", "r²SCAN+U can choose the wrong magnetic order, or give one to a crystal that really has none."], "caution": "The crystal's structure or ground state is in some doubt; see the notes after the results.", "structure": {"cell": {"a": 5.629, "b": 9.367, "c": 5.706, "beta": 91.62}, "sites": [["Ba", "2a", 0, 0, 0], ["Np", "2b", 0, 0.3319, 0.5], ["Mo", "2b", 0, 0.6768, 0.5], ["O", "4c", 0.1296, 0.5008, 0.6889], ["O", "4c", 0.1813, 0.8052, 0.7022], ["O", "4c", 0.1899, 0.1851, 0.692]], "relaxed_in": "r²SCAN+U (U = 1 eV on Np and 2.7 eV on Mo)", "starting_structure": "a calculated one from the Alexandria database"}, "values": {"mean_charges_e": {"Ba": 1.7, "Np": 2.76, "Mo": 2.37, "O": -1.14}, "mean_basin_volumes_Å3": {"Ba": 26.2, "Np": 14.6, "Mo": 10.8, "O": 16.4}}, "ground_state": {"method": "r²SCAN+U", "program": "our DFT code", "energy_above_hull_meV_per_atom": 227, "magnetic_order": "ferromagnetic", "kind_of_order_is_decided_in_this_method": false}, "notes_on_the_results": {"notes": ["The remaining notes are on the crystal's structure and ground state.", "The magnetic order is undecided, since the lowest states are too close to rank with confidence."]}, "run_times": {"this_property": ["Our DFT code, r²SCAN+U single point with Bader charges (9 atoms, 384 k-points, spin-polarised): 43 s on 16 vCPUs (Intel Xeon)."]}}